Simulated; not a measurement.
{"formula": "C12H9BrCl2N2O4", "space_group": "P-1", "property": "spin–orbit splittings at the band edges", "method": {"name": "r²SCAN with spin–orbit coupling", "program": "dft", "known_error": "In our tests on 11 semiconductors with no atom heavier than tellurium, r²SCAN's split-off energies were typically 5% under the measured ones (in Carrier and Wei, arXiv:cond-mat/0403409), while its gaps are usually too narrow, and its spin splittings have had only one test against measurement (Sakano et al., arXiv:1205.3005)."}, "notes": ["The bands, and so the gap, were made self-consistent with spin–orbit coupling, with no atom moved.", "The crystal has an inversion, which with time reversal keeps every level twofold, so no band's spins are split.", "Coordinates of k are in the reciprocal axes of the conventional cell.", "The remaining notes are on the crystal's structure and ground state.", "In a crystal of molecules, the gap in r²SCAN+rVV10 was typically 35 to 45% narrower than by G₀W₀ in our tests."], "values": {"r²SCAN_gap_without_the_coupling_eV": 3.33, "r²SCAN_gap_with_the_coupling_eV": 3.33, "valence_top_at": "zone-boundary point k = (0.5, 0.5, 0)", "conduction_bottom_at": "near k = (0.33, 0.5, 0)", "valence_spin_splitting_meV": 0, "valence_spin_splitting_coefficient_α_eV_Å": 0, "conduction_spin_splitting_meV": 0, "conduction_spin_splitting_coefficient_α_eV_Å": 0}, "structure": {"cell": {"a": 7.483, "b": 8.945, "c": 11.951, "alpha": 76.07, "beta": 77.04, "gamma": 66.21}, "sites": [["C", "2i", 0.026, 0.1621, 0.0937], ["C", "2i", 0.051, 0.0575, 0.8036], ["C", "2i", 0.0512, 0.2199, 0.7443], ["C", "2i", 0.0962, 0.9882, 0.1203], ["C", "2i", 0.1049, 0.4935, 0.2588], ["C", "2i", 0.1639, 0.7809, 0.8477], ["C", "2i", 0.308, 0.1063, 0.3665], ["C", "2i", 0.3359, 0.773, 0.5544], ["C", "2i", 0.34, 0.6644, 0.3938], ["C", "2i", 0.391, 0.8957, 0.7108], ["C", "2i", 0.4476, 0.827, 0.6097], ["C", "2i", 0.4552, 0.0635, 0.2731], ["H", "2i", 0.021, 0.5248, 0.7589], ["H", "2i", 0.1025, 0.4727, 0.3526], ["H", "2i", 0.1642, 0.0974, 0.3875], ["H", "2i", 0.2422, 0.4115, 0.2173], ["H", "2i", 0.2336, 0.7799, 0.3547], ["H", "2i", 0.2637, 0.5848, 0.4474], ["H", "2i", 0.2952, 0.2042, 0.5144], ["H", "2i", 0.4502, 0.6023, 0.3268], ["H", "2i", 0.4534, 0.008, 0.2029], ["O", "2i", 0.0973, 0.6587, 0.2079], ["O", "2i", 0.1697, 0.2454, 0.661], ["O", "2i", 0.1629, 0.7915, 0.5859], ["O", "2i", 0.4463, 0.701, 0.4628], ["N", "2i", 0.2105, 0.912, 0.7847], ["N", "2i", 0.3676, 0.1729, 0.4352], ["Br", "2i", 0.3479, 0.8554, 0.0608], ["Cl", "2i", 0.1453, 0.2828, 0.0055], ["Cl", "2i", 0.3279, 0.5834, 0.8556]], "relaxed_in": "r²SCAN+rVV10", "starting_structure": "a measured one from the Crystallography Open Database"}, "ground_state": {"method": "r²SCAN+rVV10", "program": "dft", "energy_above_hull_meV_per_atom": 327, "magnetic_order": "none"}, "notes_on_the_results": {"notes": ["Without the coupling, neither edge is a threefold level that lies clear of the other bands, so no split-off energy is given."]}, "run_times": {"this_property": ["r²SCAN single point, 2 runs (60 atoms): 18 s (18 k-points) and 29 s (60 k-points) on 16 vCPUs (Intel Xeon).", "r²SCAN single point with band energies, 2 runs (60 atoms, 18 k-points): 36 s (bands at 33 k-points) and 54 s (bands at 96 k-points) on 16 vCPUs (Intel Xeon).", "r²SCAN+SOC single point with band energies (60 atoms, 18 k-points, with a search for the band edges over many further k-points): 73 s on 16 vCPUs (Intel Xeon).", "Together these used 56 vCPU-minutes."]}}